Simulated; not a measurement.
{"formula": "Na4SnSe4", "space_group": "P-42_1c", "property": "infrared spectrum", "method": {"name": "r²SCAN+rVV10, from the harmonic vibrations at Γ and the Born charges, with the response to a field in r²SCAN", "program": "dft", "known_error": "In our tests of r²SCAN on 200 measured infrared and Raman lines of 41 crystals, half of the frequencies were within 1.6% and nine in ten within 7%, soft ones worst, but no intensity was compared with a measurement."}, "notes": ["By symmetry, the optical modes are 6A1 + 7B1, seen in Raman spectra alone; 6B2 + 13E, seen in both Raman and infrared spectra; and 6A2, seen in neither.", "Only a few kinds of bond are examined in naming a mode's motion, so it may also stretch others.", "The lines are at their harmonic, transverse frequencies. Stability away from Γ wasn't calculated. Intensities are areas, averaged over directions and for a mole of the formula as it's written. A relative one has the largest as 100, and is null where symmetry forbids the line. Brackets give the direction of the field that is absorbed. Only the main shares of the kinetic energy are given.", "The values leave out spin–orbit coupling.", "The remaining notes are on the crystal's structure and ground state.", "The gap in r²SCAN+rVV10 is typically 20 to 30% too narrow, by our tests."], "caution": "Some of these results are doubtful; see the notes after them.", "values": {"infrared_active_lines": 19, "strongest_line_cm-1": 194, "its_intensity_km_per_mol": 218, "total_intensity_km_per_mol": 1339, "highest_polar_longitudinal_frequency_cm-1": 253, "lines": [{"frequency_cm-1": 42, "symmetry": "E (⊥ c)", "relative_intensity": 1, "raman_active": true, "kinetic_energy": "Se 63%, Sn 27%", "motion": "shifts SnSe₄ groups"}, {"frequency_cm-1": 66, "symmetry": "A1", "relative_intensity": null, "raman_active": true, "kinetic_energy": "Se 85%", "motion": "turns SnSe₄ groups"}, {"frequency_cm-1": 67, "symmetry": "B1", "relative_intensity": null, "raman_active": true, "kinetic_energy": "Sn 49%, Se 47%", "motion": "shifts SnSe₄ groups"}, {"frequency_cm-1": 69, "symmetry": "E (⊥ c)", "relative_intensity": 15, "raman_active": true, "kinetic_energy": "Se 78%, Na 21%", "motion": "turns SnSe₄ groups"}, {"frequency_cm-1": 82, "symmetry": "E (⊥ c)", "relative_intensity": 1, "raman_active": true, "kinetic_energy": "Se 63%, Sn 21%, Na 16%"}, {"frequency_cm-1": 82, "symmetry": "B1", "relative_intensity": null, "raman_active": true, "kinetic_energy": "Se 68%, Na 32%", "motion": "bends SnSe₄ groups"}, {"frequency_cm-1": 85, "symmetry": "A2", "relative_intensity": null, "raman_active": false, "kinetic_energy": "Se 81%, Na 19%", "motion": "turns SnSe₄ groups"}, {"frequency_cm-1": 95, "symmetry": "B1", "relative_intensity": null, "raman_active": true, "kinetic_energy": "Se 73%, Na 21%", "motion": "bends SnSe₄ groups"}, {"frequency_cm-1": 96, "symmetry": "E (⊥ c)", "relative_intensity": 0, "raman_active": true, "kinetic_energy": "Se 56%, Sn 24%, Na 21%", "motion": "bends SnSe₄ groups"}, {"frequency_cm-1": 96, "symmetry": "B2 (∥ c)", "relative_intensity": 0, "raman_active": true, "kinetic_energy": "Se 45%, Sn 35%, Na 20%", "motion": "bends SnSe₄ groups"}, {"frequency_cm-1": 104, "symmetry": "A1", "relative_intensity": null, "raman_active": true, "kinetic_energy": "Se 95%", "motion": "bends SnSe₄ groups"}, {"frequency_cm-1": 105, "symmetry": "E (⊥ c)", "relative_intensity": 0, "raman_active": true, "kinetic_energy": "Se 65%, Na 31%"}, {"frequency_cm-1": 112, "symmetry": "A2", "relative_intensity": null, "raman_active": false, "kinetic_energy": "Se 83%, Na 17%", "motion": "bends SnSe₄ groups"}, {"frequency_cm-1": 116, "symmetry": "A1", "relative_intensity": null, "raman_active": true, "kinetic_energy": "Na 97%"}, {"frequency_cm-1": 116, "symmetry": "B2 (∥ c)", "relative_intensity": 2, "raman_active": true, "kinetic_energy": "Se 64%, Na 35%", "motion": "bends SnSe₄ groups"}, {"frequency_cm-1": 127, "symmetry": "E (⊥ c)", "relative_intensity": 22, "raman_active": true, "kinetic_energy": "Na 87%"}, {"frequency_cm-1": 130, "symmetry": "E (⊥ c)", "relative_intensity": 49, "raman_active": true, "kinetic_energy": "Na 73%, Se 26%"}, {"frequency_cm-1": 131, "symmetry": "A2", "relative_intensity": null, "raman_active": false, "kinetic_energy": "Na 80%, Se 20%"}, {"frequency_cm-1": 135, "symmetry": "B2 (∥ c)", "relative_intensity": 10, "raman_active": true, "kinetic_energy": "Na 70%, Se 29%"}, {"frequency_cm-1": 145, "symmetry": "E (⊥ c)", "relative_intensity": 97, "raman_active": true, "kinetic_energy": "Na 88%"}, {"frequency_cm-1": 148, "symmetry": "E (⊥ c)", "relative_intensity": 23, "raman_active": true, "kinetic_energy": "Na 75%, Se 24%"}, {"frequency_cm-1": 150, "symmetry": "B1", "relative_intensity": null, "raman_active": true, "kinetic_energy": "Na 65%, Se 35%"}, {"frequency_cm-1": 156, "symmetry": "B2 (∥ c)", "relative_intensity": 39, "raman_active": true, "kinetic_energy": "Na 67%, Se 32%"}, {"frequency_cm-1": 166, "symmetry": "B1", "relative_intensity": null, "raman_active": true, "kinetic_energy": "Na 76%, Se 23%"}, {"frequency_cm-1": 166, "symmetry": "A1", "relative_intensity": null, "raman_active": true, "kinetic_energy": "Na 90%"}, {"frequency_cm-1": 172, "symmetry": "A2", "relative_intensity": null, "raman_active": false, "kinetic_energy": "Na 89%"}, {"frequency_cm-1": 178, "symmetry": "A1", "relative_intensity": null, "raman_active": true, "kinetic_energy": "Na 85%, Se 15%"}, {"frequency_cm-1": 181, "symmetry": "E (⊥ c)", "relative_intensity": 83, "raman_active": true, "kinetic_energy": "Na 74%, Se 22%"}, {"frequency_cm-1": 192, "symmetry": "A2", "relative_intensity": null, "raman_active": false, "kinetic_energy": "Na 72%, Se 28%"}, {"frequency_cm-1": 194, "symmetry": "B1", "relative_intensity": null, "raman_active": true, "kinetic_energy": "Na 89%"}, {"frequency_cm-1": 194, "symmetry": "B2 (∥ c)", "relative_intensity": 100, "raman_active": true, "kinetic_energy": "Na 83%, Se 16%"}, {"frequency_cm-1": 196, "symmetry": "A1", "relative_intensity": null, "raman_active": true, "kinetic_energy": "Se 91%", "motion": "stretches Sn–Se symmetrically"}, {"frequency_cm-1": 196, "symmetry": "E (⊥ c)", "relative_intensity": 30, "raman_active": true, "kinetic_energy": "Na 76%, Se 24%"}, {"frequency_cm-1": 200, "symmetry": "A2", "relative_intensity": null, "raman_active": false, "kinetic_energy": "Se 78%, Na 22%", "motion": "stretches Sn–Se symmetrically"}, {"frequency_cm-1": 232, "symmetry": "E (⊥ c)", "relative_intensity": 96, "raman_active": true, "kinetic_energy": "Se 51%, Sn 45%", "motion": "stretches Sn–Se antisymmetrically"}, {"frequency_cm-1": 233, "symmetry": "B2 (∥ c)", "relative_intensity": 41, "raman_active": true, "kinetic_energy": "Se 53%, Sn 40%", "motion": "stretches Sn–Se antisymmetrically"}, {"frequency_cm-1": 241, "symmetry": "B1", "relative_intensity": null, "raman_active": true, "kinetic_energy": "Sn 44%, Se 43%", "motion": "stretches Sn–Se antisymmetrically"}, {"frequency_cm-1": 245, "symmetry": "E (⊥ c)", "relative_intensity": 5, "raman_active": true, "kinetic_energy": "Sn 49%, Se 42%", "motion": "stretches Sn–Se antisymmetrically"}]}, "structure": {"cell": {"a": 8.089, "c": 7.264}, "sites": [["Na", "8e", 0.0917, 0.3042, 0.4713], ["Sn", "2a", 0, 0, 0], ["Se", "8e", 0.0983, 0.7565, 0.8083]], "relaxed_in": "r²SCAN+rVV10", "starting_structure": "a calculated one from the Materials Project"}, "ground_state": {"method": "r²SCAN+rVV10", "program": "dft", "energy_above_hull_meV_per_atom": 0, "magnetic_order": "none"}, "notes_on_the_results": {"notes": ["The second strongest line, at 145 cm⁻¹, is 97% as strong as the strongest, so a small error could make them change places.", "The Born charges, as means over directions and each element's atoms, are 1.11 for Na, 2.69 for Sn and −1.79 for Se. A line's dipole needn't follow from the mean Born charges, since their principal values run from −2.36 to −1.44 for Se."]}, "run_times": {"this_property": ["r²SCAN+rVV10 finite-difference Γ-point phonons with their ground state (18 atoms, 36 k-points): 2.1 min on 16 vCPUs (AMD EPYC).", "r²SCAN DFPT permittivity and Born charges with their ground state (18 atoms, 36 k-points, further k-points of its own for the field's response): 35 s on 16 vCPUs (AMD EPYC).", "Together these used 42 vCPU-minutes."]}}